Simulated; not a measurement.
{"material": "amorphous Ge₃₆Se₃₂Te₃₂", "family": "selector and phase-change alloys", "design": {"base": "Ge", "second": "Te", "second_percent": 32, "third": "Se", "third_percent": 32, "fourth": null, "fourth_percent": 0}, "nominal_atomic_percent": {"Ge": 36.0, "Se": 32.0, "Te": 32.0}, "method": "One cell of this glass, which learned potentials quenched from the melt and DFT then relaxed. One cell's values scatter about the glass's. The melts were cooled under a load, which was chosen to bring six trial glasses near their measured densities. So fast a quench leaves more disorder than a real glass has, and the composition may really crystallise or unmix. VASP then calculated the cells in r²SCAN+rVV10 at one k-point, without spin. A cell counts as relaxed if no force is over 0.15 eV/Å. A learned potential proposes how the ions follow a strain or a field, and directions in which it slides are pinned. That can leave one cell's modulus a fifth too high. The moduli are Voigt's averages, an upper bound. Neighbours are counted within 0.4 Å of the sum of their covalent radii but not across four-membered rings, and their means are over the atoms. The mean bond length averages each kind of bond's median. The formation energy is from the elements' crystals and molecules, whose runs had their own cutoff and k-meshes, with no correction. The electrons' responses are plain r²SCAN's. The spectrum is of independent electrons on a finer mesh, with the empty bands raised by HSE06's shift. Tauc's line is fitted where α is 100,000 to 400,000 per cm. The index is at 1550 nm, from that spectrum alone. The index leaves out the defects' absorption, below the Tauc gap or under 0.25 eV in r²SCAN. A nearly gapless cell's index can be a fifth from the others'.", "check_against_measurements": {"summary": "Against measurements on chalcogenide films and glasses, this method's mean error, and its root-mean-square error in a change, were: density 3% low and 4% (32 cases, and 1 with no value); Young's modulus 14% low and 20% (32 cases); index 7% high and 11% (18 cases); dielectric constant κ 4% high and 24% (8 cases, and 2 with no value); Tauc gap 22% low and 29% (27 cases). Over amorphous materials of all sorts, they were 1% high and 2% for 50 bond lengths, and 1% high and 13% for 53 coordination numbers. Between like materials the Tauc gap did no better than predicting no change. There were too few cases to judge dielectric constant κ. No formation energy or thermal conductivity was compared.", "properties": {"density": {"bar": "met", "least_change_taken_as_resolved": "10%"}, "Young's modulus": {"bar": "missed, with an error in a change of 20%, against a bar of 13% and 44% for predicting no change", "least_change_taken_as_resolved": "22%"}, "refractive index": {"bar": "missed, with an error in a change of 11%, against a bar of 3.5% and 22% for predicting no change", "least_change_taken_as_resolved": "13%"}, "mean bond length": {"bar": "missed, with an error in a change of 2.7% among films, against a bar of 2% and 22% for predicting no change", "least_change_taken_as_resolved": "4%"}, "mean coordination number": {"bar": "missed, with an error in a change of 13% (15% among films), against a bar of 10% and 69% for predicting no change", "least_change_taken_as_resolved": "17%"}}, "failed": {"Tauc gap, between like materials": "an error in a change of 29%, against a bar of 9% and 24% for predicting no change"}}, "atoms_in_the_cell": {"Ge": 36, "Se": 32, "Te": 32}, "density_g_per_cm3": 4.943, "youngs_modulus_gpa": 21.525, "mean_coordination": 2.74, "mean_bond_length_angstrom": 2.539, "formation_energy_ev_per_atom": -0.069, "bulk_modulus_gpa": 16.202, "shear_modulus_gpa": 8.418, "failures": [], "structure_from_the_learned_potential": {"cubic_cell_side_angstrom": 14.549, "positions_angstrom": {"Ge": [[11.655, 7.496, 8.948], [3.185, 13.987, 6.198], [14.239, 11.312, 2.771], [6.643, 8.503, 3.625], [4.205, 11.238, 4.928], [7.577, 4.213, 11.389], [14.292, 6.696, 12.436], [11.018, 4.311, 11.129], [11.229, 12.131, 0.398], [0.418, 7.693, 1.387], [3.325, 9.115, 9.95], [8.817, 11.215, 3.563], [8.664, 2.685, 3.284], [5.292, 10.465, 13.303], [12.679, 0.27, 2.219], [14.291, 14.456, 5.088], [13.26, 10.395, 12.919], [10.308, 13.642, 8.984], [5.279, 2.323, 2.298], [2.574, 0.623, 12.797], [6.22, 8.037, 10.873], [8.22, 1.28, 10.128], [8.912, 11.986, 12.114], [5.158, 3.06, 13.548], [11.448, 10.392, 9.806], [0.16, 3.137, 12.501], [12.226, 3.179, 4.52], [11.216, 3.92, 1.145], [5.803, 1.81, 5.671], [5.973, 0.109, 1.131], [8.804, 8.271, 6.872], [2.456, 6.221, 7.105], [3.962, 9.154, 1.889], [4.928, 12.34, 9.816], [10.085, 7.627, 3.594], [5.464, 5.052, 7.609]], "Se": [[8.011, 6.84, 4.949], [3.822, 2.325, 11.699], [0.874, 1.65, 14.156], [9.976, 1.896, 1.459], [1.348, 0.955, 6.505], [11.903, 12.27, 2.718], [2.907, 9.462, 4.007], [6.921, 1.573, 13.912], [13.252, 3.716, 2.437], [12.837, 9.388, 8.153], [8.731, 0.314, 7.801], [3.895, 13.415, 3.98], [0.003, 8.883, 11.594], [12.736, 11.888, 11.136], [10.489, 8.458, 10.784], [10.534, 6.424, 7.24], [3.988, 2.501, 4.347], [4.001, 7.367, 11.413], [13.224, 6.723, 14.525], [3.726, 3.439, 0.844], [11.378, 9.845, 14.208], [9.579, 11.408, 8.773], [9.438, 5.642, 12.228], [8.623, 9.087, 2.144], [0.531, 14.422, 2.895], [6.004, 5.186, 13.005], [12.054, 0.866, 5.012], [4.965, 0.433, 7.413], [7.067, 3.458, 6.863], [10.013, 3.964, 4.82], [9.952, 14.28, 11.284], [6.934, 4.086, 2.561]], "Te": [[8.809, 12.86, 0.184], [1.808, 5.172, 12.416], [7.645, 0.514, 4.303], [13.165, 5.622, 10.167], [10.426, 9.921, 5.349], [2.05, 9.253, 0.004], [2.041, 6.088, 2.704], [12.868, 13.983, 8.389], [12.118, 3.044, 13.216], [10.298, 2.796, 9.188], [4.661, 6.75, 5.809], [4.362, 6.597, 1.316], [0.077, 2.087, 10.144], [13.342, 8.733, 3.079], [5.679, 9.768, 8.929], [12.927, 13.894, 13.994], [0.18, 6.192, 5.717], [13.607, 3.846, 6.625], [5.658, 11.03, 1.438], [2.828, 11.589, 7.113], [0.324, 11.788, 14.523], [6.314, 12.72, 12.139], [13.331, 12.299, 6.222], [1.465, 8.253, 8.381], [6.753, 10.65, 5.431], [3.582, 13.694, 0.081], [1.261, 14.132, 10.747], [9.907, 6.08, 1.174], [3.189, 4.134, 8.479], [2.785, 11.341, 11.212], [7.491, 8.798, 12.954], [7.272, 6.106, 9.343]]}}, "structure_relaxed_by_dft": {"cubic_cell_side_angstrom": 14.579, "positions_angstrom": {"Ge": [[11.608, 7.465, 9.036], [3.194, 14.084, 6.204], [14.201, 11.351, 2.734], [6.733, 8.521, 3.619], [4.329, 11.339, 4.911], [7.594, 4.149, 11.47], [14.214, 6.706, 12.489], [11.039, 4.281, 11.17], [11.169, 12.191, 0.382], [0.328, 7.705, 1.419], [3.323, 9.159, 9.85], [8.961, 11.119, 3.502], [8.666, 2.726, 3.346], [5.319, 10.448, 13.266], [12.8, 0.298, 2.147], [14.357, 14.465, 5.059], [13.228, 10.38, 12.954], [10.364, 13.716, 8.954], [5.269, 2.376, 2.376], [2.652, 0.579, 12.8], [6.203, 7.962, 10.891], [8.195, 1.316, 9.953], [8.994, 12.004, 12.042], [5.185, 3.064, 13.624], [11.413, 10.416, 9.823], [0.151, 3.092, 12.638], [12.256, 3.17, 4.534], [11.215, 3.924, 1.198], [5.775, 1.868, 5.738], [6.003, 0.163, 1.243], [8.886, 8.294, 6.878], [2.442, 6.263, 7.041], [3.965, 9.221, 1.856], [5.004, 12.283, 9.783], [10.227, 7.405, 3.621], [5.444, 5.088, 7.658]], "Se": [[7.999, 6.843, 5.032], [3.897, 2.317, 11.747], [0.936, 1.544, 14.2], [10.048, 1.856, 1.599], [1.352, 1.028, 6.446], [11.881, 12.418, 2.7], [2.98, 9.595, 3.998], [6.971, 1.6, 14.057], [13.274, 3.872, 2.496], [12.774, 9.343, 8.185], [8.839, 0.33, 7.659], [3.99, 13.539, 4.003], [14.515, 8.88, 11.612], [12.714, 11.895, 11.164], [10.401, 8.509, 10.81], [10.536, 6.391, 7.3], [3.971, 2.612, 4.419], [3.926, 7.437, 11.38], [13.107, 6.789, 14.567], [3.718, 3.448, 0.867], [11.306, 9.905, 14.244], [9.582, 11.493, 8.768], [9.461, 5.643, 12.213], [8.787, 8.944, 2.163], [0.603, 14.346, 2.872], [6.052, 5.191, 13.076], [12.112, 0.824, 4.918], [4.936, 0.491, 7.488], [7.063, 3.47, 6.962], [10.042, 3.94, 4.902], [9.902, 14.346, 11.249], [6.942, 4.139, 2.629]], "Te": [[8.76, 12.925, 0.079], [1.715, 5.202, 12.685], [7.56, 0.557, 4.282], [13.187, 5.605, 10.213], [10.524, 9.938, 5.351], [1.985, 9.258, 0.02], [2.031, 6.165, 2.753], [12.941, 13.987, 8.406], [12.11, 2.98, 13.302], [10.352, 2.799, 9.199], [4.723, 6.796, 5.826], [4.353, 6.664, 1.362], [0.202, 2.167, 10.226], [13.205, 8.784, 3.088], [5.768, 9.702, 8.907], [12.901, 13.871, 13.947], [0.104, 6.215, 5.708], [13.596, 3.877, 6.661], [5.82, 10.946, 1.356], [2.848, 11.655, 7.051], [0.298, 11.805, 14.509], [6.366, 12.73, 12.095], [13.448, 12.316, 6.254], [1.429, 8.309, 8.301], [6.861, 10.719, 5.416], [3.655, 13.628, 0.012], [1.323, 14.176, 10.724], [9.774, 6.003, 1.182], [3.143, 4.217, 8.511], [2.825, 11.35, 11.199], [7.44, 8.704, 13.015], [7.286, 6.037, 9.393]]}}, "run_times": ["melt and quench on a learned NEP in LAMMPS, and an anneal on PET-MAD-S 1.6, 6 runs (100 atoms): 980 to 1,130 s each on 4 vCPUs (AMD EPYC).", "r²SCAN+rVV10 relaxation in VASP, 6 runs (100 atoms): 590 to 2,895 s each on 16 vCPUs (AMD EPYC).", "r²SCAN response to a field in VASP, 4 runs (100 atoms): 1,238 to 2,182 s each on 16 vCPUs (AMD EPYC, Intel Xeon).", "r²SCAN+rVV10 force constants in VASP, 4 runs (100 atoms): 425 to 719 s each on 16 vCPUs (AMD EPYC, Intel Xeon).", "r²SCAN+rVV10 elastic constants in VASP, 6 runs (100 atoms): 661 to 1,434 s each on 16 vCPUs (AMD EPYC, Intel Xeon).", "HSE06 levels in VASP, 4 runs (100 atoms): 146 to 320 s each on 16 vCPUs (AMD EPYC).", "r²SCAN optical spectrum in VASP, 4 runs (100 atoms): 413 to 926 s each on 16 vCPUs (AMD EPYC)."]}